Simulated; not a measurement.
{"formula": "Li6Mn2O5F2", "space_group": "P1", "property": "electric field gradients and quadrupole couplings", "method": {"name": "r²SCAN+U (U = 1.7 eV on Mn)", "program": "dft", "known_error": "In our tests on 74 crystals, none a known magnet or with a U, 83 quadrupole couplings lay typically 10% from the measured ones, but small ones can be far off, and in four salts with nearly degenerate d orbitals Fe's Mössbauer splittings were mostly 1.6 to 3 times too large."}, "notes": ["The gradients are for atoms at rest. Vzz is the tensor's principal value of largest size. A coupling is the size of eQVzz/h, for the isotope's tabulated quadrupole moment Q (Stone, IAEA, INDC(NDS)-0833, 2021). A site's number counts its element's sites in the structure's order.", "The gradients are those of the magnetic state, whose order, uneven filling of the orbitals or slight distortion can give a site a gradient or an asymmetry that the structure's symmetry forbids. Where it makes a site's atoms differ, the largest is given. An NQR line leaves out the hyperfine field of that order, which would split it.", "The remaining notes are on the crystal's structure and ground state.", "In our tests on oxides, the gap in r²SCAN with a U missed measured ones by 0.5 eV on average, and was about as often too wide as too narrow.", "r²SCAN+U can choose the wrong magnetic order, or give one to a crystal that really has none."], "caution": "Some of these results are doubtful; see the notes after them.", "values": {"sites": {"Li1": {"Vzz_1e21_V_per_m2": 0.35, "asymmetry": 0.74, "isotope": "7Li", "quadrupole_coupling_size_MHz": 0.334, "highest_NQR_line_MHz": 0.182}, "Li2": {"Vzz_1e21_V_per_m2": -0.21, "asymmetry": 0.82, "isotope": "7Li", "quadrupole_coupling_size_MHz": 0.205, "highest_NQR_line_MHz": 0.113}, "Li3": {"Vzz_1e21_V_per_m2": 0.158, "asymmetry": 0.81, "isotope": "7Li", "quadrupole_coupling_size_MHz": 0.153, "highest_NQR_line_MHz": 0.084}, "Li4": {"Vzz_1e21_V_per_m2": 0.085, "asymmetry": 0.92, "isotope": "7Li", "quadrupole_coupling_size_MHz": 0.082, "highest_NQR_line_MHz": 0.047}, "Li5": {"Vzz_1e21_V_per_m2": -0.109, "asymmetry": 0.1, "isotope": "7Li", "quadrupole_coupling_size_MHz": 0.106, "highest_NQR_line_MHz": 0.053}, "Li6": {"Vzz_1e21_V_per_m2": 0.161, "asymmetry": 0.78, "isotope": "7Li", "quadrupole_coupling_size_MHz": 0.155, "highest_NQR_line_MHz": 0.085}, "Li7": {"Vzz_1e21_V_per_m2": -0.3, "asymmetry": 0.86, "isotope": "7Li", "quadrupole_coupling_size_MHz": 0.29, "highest_NQR_line_MHz": 0.162}, "Li8": {"Vzz_1e21_V_per_m2": 0.175, "asymmetry": 0.92, "isotope": "7Li", "quadrupole_coupling_size_MHz": 0.17, "highest_NQR_line_MHz": 0.096}, "Li9": {"Vzz_1e21_V_per_m2": -0.11, "asymmetry": 0.52, "isotope": "7Li", "quadrupole_coupling_size_MHz": 0.107, "highest_NQR_line_MHz": 0.056}, "Li10": {"Vzz_1e21_V_per_m2": -0.3, "asymmetry": 0.95, "isotope": "7Li", "quadrupole_coupling_size_MHz": 0.292, "highest_NQR_line_MHz": 0.167}, "Li11": {"Vzz_1e21_V_per_m2": 0.21, "asymmetry": 0.81, "isotope": "7Li", "quadrupole_coupling_size_MHz": 0.206, "highest_NQR_line_MHz": 0.113}, "Li12": {"Vzz_1e21_V_per_m2": 0.148, "asymmetry": 0.77, "isotope": "7Li", "quadrupole_coupling_size_MHz": 0.143, "highest_NQR_line_MHz": 0.078}, "Mn1": {"Vzz_1e21_V_per_m2": -3.78, "asymmetry": 0.88, "Vzz_axis": "towards a neighbouring O", "isotope": "55Mn", "quadrupole_coupling_size_MHz": 30.1, "highest_NQR_line_MHz": 8.13}, "Mn2": {"Vzz_1e21_V_per_m2": 1.94, "asymmetry": 0.59, "Vzz_axis": "at 87° to its shortest bond (to O)", "isotope": "55Mn", "quadrupole_coupling_size_MHz": 15.5, "highest_NQR_line_MHz": 4.38}, "Mn3": {"Vzz_1e21_V_per_m2": 3.23, "asymmetry": 0.7, "Vzz_axis": "at 87° to its shortest bond (to O)", "isotope": "55Mn", "quadrupole_coupling_size_MHz": 25.8, "highest_NQR_line_MHz": 7.16}, "Mn4": {"Vzz_1e21_V_per_m2": -2.43, "asymmetry": 0.59, "Vzz_axis": "at 83° to its shortest bond (to O)", "isotope": "55Mn", "quadrupole_coupling_size_MHz": 19.4, "highest_NQR_line_MHz": 5.48}, "O1": {"Vzz_1e21_V_per_m2": 7.16, "asymmetry": 0.58, "isotope": "17O", "quadrupole_coupling_size_MHz": 4.43, "highest_NQR_line_MHz": 1.26}, "O2": {"Vzz_1e21_V_per_m2": 7.39, "asymmetry": 0.56, "isotope": "17O", "quadrupole_coupling_size_MHz": 4.57, "highest_NQR_line_MHz": 1.3}, "O3": {"Vzz_1e21_V_per_m2": 7.71, "asymmetry": 0.54, "isotope": "17O", "quadrupole_coupling_size_MHz": 4.77, "highest_NQR_line_MHz": 1.36}, "O4": {"Vzz_1e21_V_per_m2": -7.59, "asymmetry": 0.28, "isotope": "17O", "quadrupole_coupling_size_MHz": 4.7, "highest_NQR_line_MHz": 1.39}, "O5": {"Vzz_1e21_V_per_m2": 5.84, "asymmetry": 0.53, "isotope": "17O", "quadrupole_coupling_size_MHz": 3.62, "highest_NQR_line_MHz": 1.03}, "O6": {"Vzz_1e21_V_per_m2": 5.26, "asymmetry": 0.14, "isotope": "17O", "quadrupole_coupling_size_MHz": 3.26, "highest_NQR_line_MHz": 0.974}, "O7": {"Vzz_1e21_V_per_m2": 7.8, "asymmetry": 0.58, "isotope": "17O", "quadrupole_coupling_size_MHz": 4.83, "highest_NQR_line_MHz": 1.37}, "O8": {"Vzz_1e21_V_per_m2": 6.54, "asymmetry": 0.46, "isotope": "17O", "quadrupole_coupling_size_MHz": 4.05, "highest_NQR_line_MHz": 1.17}, "O9": {"Vzz_1e21_V_per_m2": 6.7, "asymmetry": 0.5, "isotope": "17O", "quadrupole_coupling_size_MHz": 4.14, "highest_NQR_line_MHz": 1.19}, "O10": {"Vzz_1e21_V_per_m2": -4.7, "asymmetry": 0.75, "isotope": "17O", "quadrupole_coupling_size_MHz": 2.91, "highest_NQR_line_MHz": 0.801}, "F1": {"Vzz_1e21_V_per_m2": 2.61, "asymmetry": 0.33}, "F2": {"Vzz_1e21_V_per_m2": 1.37, "asymmetry": 0.67}, "F3": {"Vzz_1e21_V_per_m2": 2.46, "asymmetry": 0.14}, "F4": {"Vzz_1e21_V_per_m2": -1.79, "asymmetry": 0.31}}}, "structure": {"cell": {"a": 5.718, "b": 5.715, "c": 9.758, "alpha": 92.75, "beta": 97.09, "gamma": 117.73}, "sites": [["Li", "1a", 0, 0, 0], ["Li", "1a", -0.0179, 0.7121, 0.512], ["Li", "1a", 0.1413, 0.5526, 0.7309], ["Li", "1a", 0.1845, 0.3444, 0.2227], ["Li", "1a", 0.4044, 0.6788, 0.5367], ["Li", "1a", 0.4271, 0.1592, 0.5083], ["Li", "1a", 0.4647, 0.9825, 0.0129], ["Li", "1a", 0.5096, 0.5051, 0.0315], ["Li", "1a", 0.6677, 0.5303, 0.7078], ["Li", "1a", 0.6996, 0.1076, 0.7229], ["Li", "1a", 0.7312, 0.3412, 0.2246], ["Li", "1a", 0.7424, 0.8981, 0.2194], ["Mn", "1a", 0.1892, 0.0706, 0.7543], ["Mn", "1a", 0.2339, 0.8618, 0.2503], ["Mn", "1a", 0.9273, 0.1874, 0.4837], ["Mn", "1a", 0.9859, 0.4806, 0.9899], ["O", "1a", 0.0716, 0.0114, 0.3674], ["O", "1a", 0.0436, 0.2565, 0.8569], ["O", "1a", 0.1077, 0.7945, 0.8788], ["O", "1a", 0.2632, 0.3338, 0.6178], ["O", "1a", 0.3189, 0.8946, 0.6452], ["O", "1a", 0.3629, 0.6883, 0.1318], ["O", "1a", 0.5914, 0.0554, 0.357], ["O", "1a", 0.8094, 0.3736, 0.5937], ["O", "1a", 0.8478, 0.1865, 0.093], ["O", "1a", 0.8921, 0.6792, 0.1257], ["F", "1a", 0.1217, 0.5347, 0.3757], ["F", "1a", 0.3675, 0.2051, 0.1238], ["F", "1a", 0.5808, 0.3533, 0.8688], ["F", "1a", 0.7672, 0.8358, 0.6126]], "relaxed_in": "r²SCAN+U (U = 1.7 eV on Mn)", "starting_structure": "a calculated one from the Materials Project"}, "ground_state": {"method": "r²SCAN+U", "program": "dft", "energy_above_hull_meV_per_atom": 85, "magnetic_order": "ferrimagnetic"}, "notes_on_the_results": {"notes": ["By Löwdin's projections, Mn1's d orbitals hold 5.07 electrons, and dxy + dx²−y² − (dxz + dyz)/2 − dz² is +0.18, with z along the axis of Vzz; Mn3's d orbitals hold 5.08 electrons, and dxy + dx²−y² − (dxz + dyz)/2 − dz² is −0.32, with z along the axis of Vzz; Mn4's d orbitals hold 5.07 electrons, and dxy + dx²−y² − (dxz + dyz)/2 − dz² is −0.34, with z along the axis of Vzz. These counts move charge from anions to cations, so they compare only between sites with like neighbours, and to about 0.03 electron. A positive imbalance makes Vzz more positive, but uneven p orbitals, which aren't counted, often outweigh it.", "Where the asymmetry is near 1, Vzz's sign and axis say little.", "The remaining notes are on the crystal's structure and ground state.", "Its opposed Mn moments are equal, as in an antiferromagnet, and it counts as ferrimagnetic only because no symmetry relates their sites.", "The electrons with a U may settle in several states, and this is the lowest that a search found in this cell."]}, "run_times": {"this_property": ["r²SCAN+U single point with electric field gradients (30 atoms, 168 k-points, spin-polarised): 85 s on 16 vCPUs (AMD EPYC).", "r²SCAN+U single point (30 atoms, 168 k-points, spin-polarised): 86 s on 16 vCPUs (AMD EPYC).", "Together these used 46 vCPU-minutes."]}}